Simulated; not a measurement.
{"formula": "Ni6PdPt2", "space_group": "P4_2/mnm", "property": "magnetic ground state among collinear orders", "method": {"name": "r²SCAN", "program": "dft", "known_error": "On metals of V to Ni other than oxides and halides in our tests, it told rightly whether a magnet has a net moment or is an antiferromagnet in 82 of 96, made strong magnets' net moments 14% too large on average, and gave moments to 13 of 22 that have no magnetic order. Its competing phases and elements may have used any of our builds. Put on one zero, their energies agreed within 0.13 meV per atom in nine of ten, but about one magnetic run in fifty ended in another state."}, "notes": ["The moments are spins alone, and a site's is that within a sphere whose radius is about 0.4 of its atom's shortest bond.", "A label such as Ni1 counts that element's sites, in the structure's order.", "The values with spin–orbit coupling rest on a further run, with no atom moved and the spins started along c. All the others leave it out.", "Moments that are too large can reverse the polarisation's sign, as they do in iron.", "In our tests r²SCAN made most magnetic metals' net moments too large, a few by over half. A weak moment can be several times too large, and even a large one may not be real."], "caution": "Some of these results are doubtful; see the notes after them.", "structure": {"cell": {"a": 7.702, "c": 3.721}, "sites": [["Ni", "4f", 0.3348, 0.3348, 0], ["Ni", "8i", 0.0079, 0.342, 0], ["Pd", "2a", 0, 0, 0], ["Pt", "4g", 0.3216, 0.6784, 0]], "relaxed_in": "r²SCAN", "starting_structure": "a calculated one from the Alexandria database"}, "values": {"magnetic_order": "ferromagnetic", "kind_of_order_is_decided_in_this_method": true, "net_moment_μB_per_formula_unit": 5.88, "magnetisation_T": 0.62, "site_moments_μB": {"Ni1": 0.87, "Ni2": 0.92, "Pd": 0.25, "Pt": 0.36}, "spin_polarisation_at_fermi_level_percent": -67, "with_spin_orbit": {"sizes_of_spin_moments_μB": {"Ni": 0.88, "Pd": 0.24, "Pt": 0.35}, "net_spin_moment_μB_per_formula_unit": 5.71}, "without_it_on_the_same_k_points": {"sizes_of_spin_moments_μB": {"Ni": 0.89, "Pd": 0.25, "Pt": 0.35}, "net_spin_moment_μB_per_formula_unit": 5.77}, "list_of_orders": [{"order": "parallel spins", "energy_meV_per_magnetic_atom": 0}, {"order": "spins opposed in none of the Ni2–Ni2 pairs at 2.44 Å, none of the Ni1–Ni2 pairs at 2.52 Å and half of the Ni2–Ni2 pairs at 2.54 Å (0.1 μB on Pt)", "energy_meV_per_magnetic_atom": 88}, {"order": "spins opposed in all of the Ni2–Ni2 pairs at 2.44 Å, none of the Ni1–Ni2 pairs at 2.52 Å and half of the Ni2–Ni2 pairs at 2.54 Å (0.7 μB on Ni and no moment on Pt)", "energy_meV_per_magnetic_atom": 96}]}, "ground_state": {"method": "r²SCAN", "program": "dft", "energy_above_hull_meV_per_atom": 20}, "notes_on_the_results": {"notes": ["By their coarse meshes of k-points, the list's energies can be several meV off.", "The polarisation is averaged over about 0.1 eV, and is negative since it favours the minority spin.", "This is the lowest state found from 18 collinear starts. The list's distances and energies, per Ni, are from rougher runs with fewer k-points, on the structure relaxed from parallel spins. With the two compared states relaxed and with the full k-points, the best other state lies 83 meV per Ni higher. The list leaves out further states, from +100 up."]}}